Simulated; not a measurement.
{"series": "Responses to fields and strains: Fluorite oxides with 2 Si on cation sites, in a cell of 32 formula units, as a (001) film at +2% strain", "what_changes": "the host", "about": "These values are gathered from the members' own records, and the series may have further members that aren't given here. A pair of members is compared in the methods that have both. The methods disagree on it if two put it in opposite orders, each by more than any stated margin, and it's otherwise too close to tell if one is within that margin. Signs are counted likewise. A percentage is null where the mean size is within the margin. Agreement between methods doesn't show that they're right.", "quantities": [{"quantity": "the tetragonal phase's static permittivity normal to the film, with its fourfold axis in the film's plane", "methods_and_checks": ["DFT, for one domain at 0 K, from structures that the learned potential PET-MAD proposed. Each functional has its own relaxations. Against measurements, the static permittivity of stress-free cells in r²SCAN+rVV10 had errors of −31 to +145% (8 values) in HfO2 and its alloys and −11 to +27% (6 values) in ZrO2 and its alloys."], "members": [{"member": "Hf0.5Zr0.5O2", "note": "In every method the tetragonal cell has distorted with the cell's own period, and only 3 to 10% of the Hf and Zr that could have eight bonds keep them. That can halve its permittivity.", "r²SCAN+rVV10": 28.8, "r²SCAN": 23.8, "PBEsol": 24.5, "LDA": 25.8}, {"member": "HfO2", "note": "In every method the tetragonal cell has distorted with the cell's own period, and only 3 to 7% of the Hf and Zr that could have eight bonds keep them. That can halve its permittivity.", "r²SCAN+rVV10": 24.3, "r²SCAN": 22.1, "PBEsol": 22.9, "LDA": 23.4}, {"member": "ZrO2", "note": "In every method the tetragonal cell has distorted with the cell's own period, and only 10% of the Hf and Zr that could have eight bonds keep them. That can halve its permittivity.", "r²SCAN+rVV10": 30.5, "LDA": 26.0}], "agreement": {"margin": 0.3, "all methods": {"on_each_member's_sign": {"agree": 3, "disagree": 0}, "on_each_pair's_order": {"agree": 2, "disagree": 0, "too_close_to_tell": 1}}, "LDA against r²SCAN+rVV10": {"on_each_member's_sign": {"agree": 3, "disagree": 0}, "on_each_pair's_order": {"agree": 2, "disagree": 0, "too_close_to_tell": 1}, "mean_difference": -2.8, "mean_absolute_difference_as_percent_of_the_mean_size": 10.0, "mean_absolute_difference_in_changes_between_members_as_percent_of_their_mean_size": 58.1}, "r²SCAN against r²SCAN+rVV10": {"on_each_member's_sign": {"agree": 2, "disagree": 0}, "on_each_pair's_order": {"agree": 1, "disagree": 0}, "mean_difference": -3.6, "mean_absolute_difference_as_percent_of_the_mean_size": 13.6, "mean_absolute_difference_in_changes_between_members_as_percent_of_their_mean_size": 62.2}, "PBEsol against r²SCAN+rVV10": {"on_each_member's_sign": {"agree": 2, "disagree": 0}, "on_each_pair's_order": {"agree": 1, "disagree": 0}, "mean_difference": -2.85, "mean_absolute_difference_as_percent_of_the_mean_size": 10.7, "mean_absolute_difference_in_changes_between_members_as_percent_of_their_mean_size": 64.4}}}, {"quantity": "the monoclinic phase's static permittivity normal to the film, with its long axis (when stress-free) in the film's plane and its twofold axis in the film's plane", "methods_and_checks": ["DFT, for one domain at 0 K, from structures that the learned potential PET-MAD proposed. Each functional has its own relaxations. Against measurements, the static permittivity of stress-free cells in r²SCAN+rVV10 had errors of −31 to +145% (8 values) in HfO2 and its alloys and −11 to +27% (6 values) in ZrO2 and its alloys."], "members": [{"member": "Hf0.5Zr0.5O2", "r²SCAN+rVV10": 20.1, "r²SCAN": 20.6, "PBEsol": 21.0, "LDA": 20.0}, {"member": "HfO2", "r²SCAN+rVV10": 19.2, "r²SCAN": 19.7, "PBEsol": 20.1, "LDA": 19.4}, {"member": "ZrO2", "r²SCAN+rVV10": 21.1, "r²SCAN": 21.5, "PBEsol": 21.9, "LDA": 20.7}], "agreement": {"margin": 0.2, "all methods": {"on_each_member's_sign": {"agree": 3, "disagree": 0}, "on_each_pair's_order": {"agree": 3, "disagree": 0}}, "r²SCAN against r²SCAN+rVV10": {"on_each_member's_sign": {"agree": 3, "disagree": 0}, "on_each_pair's_order": {"agree": 3, "disagree": 0}, "mean_difference": 0.467, "mean_absolute_difference_as_percent_of_the_mean_size": 2.3, "mean_absolute_difference_in_changes_between_members_as_percent_of_their_mean_size": 5.3}, "PBEsol against r²SCAN+rVV10": {"on_each_member's_sign": {"agree": 3, "disagree": 0}, "on_each_pair's_order": {"agree": 3, "disagree": 0}, "mean_difference": 0.867, "mean_absolute_difference_as_percent_of_the_mean_size": 4.3, "mean_absolute_difference_in_changes_between_members_as_percent_of_their_mean_size": 5.3}, "LDA against r²SCAN+rVV10": {"on_each_member's_sign": {"agree": 3, "disagree": 0}, "on_each_pair's_order": {"agree": 3, "disagree": 0}, "mean_difference": -0.1, "mean_absolute_difference_as_percent_of_the_mean_size": 1.2, "mean_absolute_difference_in_changes_between_members_as_percent_of_their_mean_size": 31.6}}}]}